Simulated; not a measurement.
{"formula": "Sc2NiAs2", "space_group": "P6_3mc", "property": "plasma frequency and Fermi velocity", "method": {"name": "r²SCAN", "program": "The DFT code and BoltzTraP2 26.3.1", "known_error": "In our tests on 28 metals, its plasma frequencies missed the measured ones by 13% in the median and were mostly too high, most of all in the magnets Fe and FeSn, at 1.7 and 2.6 times the measured."}, "notes": ["BoltzTraP2 interpolated the bands from 280 irreducible k-points. The sums over the Fermi surface are at 300 K, without spin–orbit coupling. The plasma frequency is Drude's, unscreened. All electrons are taken to have one mean free path λ, which isn't calculated. Correlations that make electrons heavier are left out."], "caution": "Some of these results are doubtful; see the notes after them.", "values": {"plasma_frequency_eV": 0.93, "rms_fermi_velocity_1e5_m_per_s": 2.34, "resistivity_times_mean_free_path_1e-16_ohm_m2": 187, "lowest_plasma_frequency_eV": 0.83, "highest_plasma_frequency_eV": 0.97, "resistivity_times_mean_free_path_along_best_axis_1e-16_ohm_m2": 170, "resistivity_times_mean_free_path_along_worst_axis_1e-16_ohm_m2": 234}, "structure": {"cell": {"a": 3.994, "c": 12.684}, "sites": [["Sc", "2b", "1/3", "2/3", 0], ["Sc", "2b", "1/3", "2/3", 0.2676], ["Ni", "2a", 0, 0, 0.099], ["As", "2a", 0, 0, 0.3924], ["As", "2b", "1/3", "2/3", 0.644]], "relaxed_in": "r²SCAN", "starting_structure": "a calculated one, made by putting other elements into a structure from the Materials Project or the Crystallography Open Database and relaxing it with the learned potential PET-OMat"}, "ground_state": {"method": "r²SCAN", "program": "dft", "energy_above_hull_meV_per_atom": 10, "magnetic_order": "none"}, "notes_on_the_results": {"notes": ["The plasma frequency is 0.97 eV in the ab plane and 0.83 along c, with a root mean square of 0.93. On their own k-mesh, these sums have 0.11 states per eV and atom at the Fermi level.", "The resistivity times λ is 170 × 10⁻¹⁶ Ω m² in the ab plane and 234 along c, with a harmonic mean of 187.", "In this method it has few carriers, whose number rests on a slight overlap of the bands, so these figures are only rough."]}, "run_times": {"this_property": ["r²SCAN single point with band energies (10 atoms, 300 k-points, bands at 57 k-points): 17 s on 4 vCPUs (AMD EPYC).", "r²SCAN single point with band energies, 4 runs (10 atoms, 300 k-points): from 12 s (bands at 132 k-points) to 30 s (bands at 320 k-points) on 16 vCPUs (AMD EPYC), summing to 90 s.", "BoltzTraP2, band interpolation and Boltzmann transport, 3 runs (10 atoms, 8 bands): from 4 s (57 irreducible k-points) to 4 s (280 irreducible k-points) on 4 vCPUs (AMD EPYC), summing to 12 s.", "Together these used 26 vCPU-minutes."]}}